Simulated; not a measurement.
{"formula": "Na5TbMo4O16", "space_group": "I4_1/a", "property": "refractive index and optical absorption", "method": {"name": "r²SCAN by independent particles, moved to HSE06's gap, without excitons, local fields, phonons or spin–orbit coupling", "program": "our DFT code", "known_error": "We have no test with 4f electrons held in the core, and in our tests on 54 other crystals with direct gaps over 1.2 eV, it missed the refractive index measured below the gap by 3% on average."}, "notes": ["The 4f electrons of Tb are held in the core, so every transition from or to them is missing, and the real crystal can absorb light below these onsets.", "The onsets share the error of HSE06's gap. In our tests on 35 oxides of early transition metals to which it gave over 4 eV, HSE06's gap was always wider than the measured one, mostly an edge of absorption, by 1.0 eV on average.", "The remaining notes are on the crystal's structure and ground state.", "Tb is calculated as trivalent, with its 4f electrons held in the core, so their moment and levels are left out. Its PAW file is pslibrary's, regenerated with an added f projector that was set by agreement with VASP.", "Tb's filled 4f level can really lie above the anions' bands, and narrow the gap greatly.", "The gap in r²SCAN is usually too narrow, unless a real 4f level lies inside it."], "structure": {"origin_choice": 2, "cell": {"a": 11.396, "c": 11.337}, "sites": [["Na", "4a", 0, 0.25, 0.125], ["Na", "16f", 0.1209, 0.0458, 0.8436], ["Tb", "4b", 0, 0.25, 0.625], ["Mo", "16f", 0.0937, 0.0682, 0.3623], ["O", "16f", 0.0302, 0.3981, 0.275], ["O", "16f", 0.0611, 0.363, 0.7897], ["O", "16f", 0.0829, 0.4299, 0.5614], ["O", "16f", 0.1803, 0.4655, 0.9809]], "relaxed_in": "r²SCAN", "starting_structure": "a measured one from the Crystallography Open Database"}, "values": {"refractive_index_at_long_wavelengths": 1.9, "electronic_permittivity": 3.61, "refractive_index_at_589_nm": 1.94, "refractive_index_at_589_nm_by_polarisation": {"across c": 1.94, "along c": 1.95}, "birefringence_at_long_wavelengths": 0.003, "birefringence_at_589_nm": 0.004, "abbe_number": 30, "onset_of_direct_absorption_at_1_per_μm_eV": 5.48, "onset_above_band_gap_eV": 0.1, "onset_of_direct_absorption_at_10_per_μm_eV": 5.59, "direct_absorption_at_589_nm_per_μm": 0, "efficiency_of_an_ideal_solar_cell_0.5_μm_thick_by_direct_absorption_percent": 0.0}, "ground_state": {"method": "r²SCAN", "program": "our DFT code", "energy_above_hull_meV_per_atom": 0, "magnetic_order_without_4f_moments": "none"}, "notes_on_the_results": {"notes": ["Every transition is moved up by 1.08 eV, which makes the least direct gap 5.39 eV, as in HSE06. That is also its band gap.", "The transition across r²SCAN's least direct gap, at Γ, is forbidden or nearly so: its Kane energy 2|p|²/m is under 0.01 eV. The first transition at that point whose mean Kane energy is 1 eV or more lies 0.46 eV higher.", "The polarisations' onsets lie close together: their spread, from where one reaches 1 per μm to where all do, is 0.04 eV.", "Up to 12 eV, the mean ε₂, smoothed by 0.1 eV, has peaks of 7.1 at 6.2 eV and 6.3 at 9.2 eV."]}, "run_times": {"this_property": ["Our DFT code, HSE06 single point with band energies (52 atoms, 2×2×2 k-mesh, bands at 1 k-point): 4.6 min on 16 vCPUs (AMD EPYC).", "Our DFT code, r²SCAN single point with independent-particle optics (52 atoms, 3×3×3 k-mesh, 414 bands, k·p interpolation between the k-points): 80 s on 16 vCPUs (AMD EPYC).", "Our DFT code, r²SCAN single point with independent-particle optics (52 atoms, 3×3×3 k-mesh, 1 k-point for the optics, 140 empty bands): 30 s on 16 vCPUs (AMD EPYC).", "Together these used 1.7 vCPU-hours."]}}